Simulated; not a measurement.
{"formula": "C10H6CdN10O6", "space_group": "C2/c", "property": "Bader charges", "method": {"name": "r²SCAN+rVV10, with Bader's analysis of the density", "program": "our DFT code", "known_error": "In our tests on over 100 crystals, our DFT code's and VASP's mean charges of an element differed by 0.01 e in the median, and by about 0.3 e at most, in perchlorates, where our DFT code's match a calculation with all the electrons."}, "notes": ["Sites are numbered by element in the order of the structure's list, and are given only where an element's atoms differ by 0.05 e or more.", "A Bader charge is not an oxidation state: in a salt it's usually smaller, and in an alloy it also counts how the atoms share the space.", "Our own script averages the atoms' charges, and gives any maximum of the density on a bond between two like atoms of a non-metal or metalloid to those atoms.", "The remaining notes are on the crystal's structure and ground state.", "The gap in r²SCAN+rVV10 is typically 20 to 30% too narrow, by our tests."], "values": {"mean_charges_e": {"Cd": 1.37, "C": 0.7, "O": -0.57, "N": -0.57, "H": 0.12}, "charges_of_unlike_sites_e": {"C1": 1.12, "C2": 0.6, "C3": 0.57, "C4": 0.64, "C5": 0.59, "N1": -0.64, "N2": -0.56, "N3": 0.88, "N4": -1.3, "N5": -1.24}, "mean_basin_volumes_Å3": {"Cd": 14.7, "C": 8.3, "O": 15.7, "N": 12.0, "H": 6.0}}, "structure": {"cell": {"a": 17.902, "b": 6.243, "c": 13.828, "beta": 108.41}, "sites": [["Cd", "4e", 0, 0.2433, 0.25], ["C", "8f", 0.0528, 0.4576, 0.5846], ["C", "8f", 0.1138, 0.4141, 0.6814], ["C", "8f", 0.1661, 0.4839, 0.8508], ["C", "8f", 0.1748, 0.271, 0.6876], ["C", "8f", 0.227, 0.3406, 0.8561], ["O", "8f", 0.0043, 0.048, 0.6386], ["O", "8f", 0.098, 0.1852, 0.9747], ["O", "8f", 0.1131, 0.053, 0.3676], ["N", "8f", 0.0057, 0.4095, 0.4149], ["N", "8f", 0.0597, 0.3653, 0.5005], ["N", "8f", 0.0698, 0.0617, 0.9027], ["N", "8f", 0.1091, 0.4809, 0.2637], ["N", "8f", 0.2314, 0.2338, 0.7747], ["H", "8f", 0.1631, 0.4284, 0.4171], ["H", "8f", 0.1765, 0.1853, 0.6201], ["H", "8f", 0.2264, 0.1852, 0.0725]], "relaxed_in": "r²SCAN+rVV10", "starting_structure": "a measured one from the Crystallography Open Database"}, "ground_state": {"method": "r²SCAN+rVV10", "program": "our DFT code", "energy_above_hull_meV_per_atom": 535, "magnetic_order": "none"}, "notes_on_the_results": {"notes": ["The basins leave out 5% of the cell, where the density is under 0.001 electrons per bohr³."]}, "run_times": {"this_property": ["Our DFT code, r²SCAN+rVV10 single point with Bader charges (66 atoms, 60 k-points): 45 s on 16 vCPUs (AMD EPYC)."]}}